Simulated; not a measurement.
{"material": "Ru on c-BN(001)", "family": "contacts to nitride semiconductors", "design": {"semiconductor": "c-BN", "face": "(001)", "contact": "Ru"}, "name": "Ru on c-BN(001)", "semiconductor": "c-BN", "semiconductor_face": "(001)", "contact": "Ru", "contact_structure": "hcp", "contact_space_group": "P6_3/mmc", "spin": "none, so any magnetic order is left out", "terminating_element": null, "segregated_element": null, "method": "Periodic cells of alternating semiconductor and contact, each with two interfaces and its own orientation of the contact, which takes the strain. The learned potential PET-MAD chose each cell's endings and arrangement. Our DFT code then relaxed all but the semiconductor's middle in r²SCAN (PAW, 480 eV). A barrier joins r²SCAN's Fermi level to the bulk's HSE06 band edges through the electrostatic potential in that middle, with spin–orbit coupling in the valence edge. It and the interface energy are means of the cell's two interfaces. The interface energy is against the bulk semiconductor and the strained contact, whose strain energy is the learned potential's, at the chemical potentials given, which are in the middle of any range that is left free, and against the pure element for any added atoms. That with no reservoir has each cell at the potentials that favour it least, of those that the two crystals allow. A relaxation has settled once its forces are under 0.12 eV/Å and the next step promises under 0.03 eV, or once they are under 0.35 eV/Å and two steps have gained under 0.03 eV.", "check_against_measurements": {"summary": "This method failed its comparison with measurements on such contacts. Against published electron barriers of 13 contacts on GaN and AlN, it was 1.16 eV off (root mean square), though studies of n-type and p-type layers differ by more than that among themselves. Within one study, the difference between two contacts was 1.00 eV off, which is worse than the 0.42 eV of predicting none. AlGaN₂, BN, most compounds and interface energies are unchecked. That comparison came before the search was made to favour stoichiometric faces, and a rerun of most of its cases was still worse than predicting none. The calculated gaps of GaN and AlN are 3.15 and 5.61 eV, against a measured 3.43 (Liu et al., MRS Proceedings) and 6.02 (Physical Review B 82, 075208, 2010). So these values are this method's, and aren't known to be a real contact's.", "properties": {}}, "notes": ["every interface is clean and at 0 K; the search lets the outer 3 to 4 Å of each crystal mix, which for a reactive metal can take up most or all of the contact, as that may be only 11 Å thick", "the search is short and can miss the lowest arrangement, and the barriers have no image lowering or band bending", "the k-mesh is shifted to leave out the zone's centre, so states at a band's very edge aren't sampled; a negative barrier means that the Fermi level lies in the band, and its size is rough", "VASP supplied the band edges' small steps from the k-mesh to the true extrema, and the spin–orbit shift", "in choosing the cells, any more or less N than a stoichiometric face has was priced at whichever end of the semiconductor's range of chemical potentials favours it least"], "electron_barrier_eV": 3.54, "hole_barrier_eV": 2.24, "hse06_band_gap_eV": 5.78, "interface_energy_J_per_m2": 4.9, "interface_energy_with_no_reservoir_J_per_m2": 4.9, "values_are": "means over the cells", "cells_without_a_result": 0, "barrier_standard_error_eV": 0.19, "barrier_standard_error_is": "from the 0.27 eV by which such a contact's cells usually scatter", "chemical_potentials_against_the_elements_eV": {"B": -1.32, "N": -1.32, "Ru": 0.0}, "cells": [{"contact_face": "(10-11)", "contact_strains_percent": [2.5, -3.1], "area_angstrom2": 39.2, "formula": "B54N54Ru41", "electron_barrier_eV": 3.51, "hole_barrier_eV": 2.27, "interface_energy_J_per_m2": 4.83, "k_mesh": [6, 4, 1], "largest_force_eV_per_angstrom": 0.336, "relaxation_settled": true, "thickest_mixed_layer_angstrom": 0.0, "contact_atoms": 41, "contact_atoms_over_3.6_angstrom_from_the_semiconductors": 26, "structure_from_the_learned_potential": {"lattice_angstrom": [[-5.11, 0.0, 0.0], [-2.555, -7.665, 0.0], [-0.669, -1.456, 31.095]], "species": ["Ru", "Ru", "Ru", "Ru", "Ru", "Ru", "Ru", "Ru", "Ru", "Ru", "Ru", "N", "N", "N", "B", "B", "B", "B", "B", "B", "N", "N", "N", "N", "N", "N", "B", "B", "B", "B", "B", "B", "N", "N", "N", "N", "N", "N", "B", "B", "B", "B", "B", "B", "N", "N", "N", "N", "N", "N", "B", "B", "B", "B", "B", "B", "N", "N", "N", "N", "N", "N", "B", "B", "B", "B", "B", "B", "N", "N", "N", "N", "N", "N", "B", "B", "B", "B", "B", "B", "N", "N", "N", "N", "N", "N", "B", "B", "B", "B", "B", "B", "N", "N", "N", "N", "N", "N", "B", "B", "B", "B", "B", "B", "N", "N", "N", "N", "N", "N", "B", "B", "B", "B", "B", "B", "N", "N", "N", "Ru", "Ru", "Ru", "Ru", "Ru", "Ru", "Ru", "Ru", "Ru", "Ru", "Ru", "Ru", "Ru", "Ru", "Ru", "Ru", "Ru", "Ru", "Ru", "Ru", "Ru", "Ru", "Ru", "Ru", "Ru", "Ru", "Ru", "Ru", "Ru", "Ru"], "cartesian_positions_angstrom": [[-6.566, -5.098, -11.491], [-5.61, -7.604, -11.441], [-2.289, -2.498, -11.406], [-4.049, -4.365, -11.175], [-4.83, -1.801, -11.07], [-3.109, -6.972, -11.069], [-6.057, -3.593, -9.514], [-5.047, -5.977, -9.5], [-1.613, -0.828, -9.196], [-4.126, -0.242, -9.002], [-3.628, -2.891, -8.95], [-6.319, -5.057, -8.111], [-3.829, -4.902, -8.115], [-1.302, -2.406, -7.964], [-2.544, -5.118, -7.341], [-2.634, -0.056, -7.279], [-5.076, -5.044, -7.225], [-5.111, -2.532, -7.19], [-5.043, -0.045, -7.176], [-2.51, -2.56, -7.107], [-5.098, -6.417, -6.38], [-2.568, -6.41, -6.375], [-2.59, -1.263, -6.289], [-5.103, -1.272, -6.277], [-2.534, -3.848, -6.284], [-5.103, -3.803, -6.275], [-6.372, -6.39, -5.446], [-3.838, -6.406, -5.445], [-3.82, -3.837, -5.397], [-6.38, -3.829, -5.39], [-1.286, -1.269, -5.383], [-3.83, -1.268, -5.37], [-3.837, -5.134, -4.526], [-6.382, -5.119, -4.526], [-3.832, -7.661, -4.518], [-6.389, -7.648, -4.514], [-3.832, -2.552, -4.499], [-1.284, -2.549, -4.499], [-5.108, -5.122, -3.609], [-5.11, -2.554, -3.606], [-2.556, -5.12, -3.615], [-2.558, -2.554, -3.603], [-2.554, 0.012, -3.609], [0.001, 0.01, -3.609], [-5.11, -3.832, -2.71], [-5.11, -1.278, -2.71], [-2.555, -3.832, -2.71], [-2.555, -1.278, -2.71], [-5.11, -6.387, -2.71], [-2.555, -6.387, -2.71], [-3.832, -6.387, -1.807], [-3.832, -3.832, -1.807], [-6.387, -6.387, -1.807], [-1.278, -3.832, -1.807], [-1.278, -1.278, -1.807], [-3.832, -1.278, -1.807], [-3.832, -5.11, -0.903], [-3.832, -2.555, -0.903], [-6.387, -5.11, -0.903], [-1.278, -2.555, -0.903], [-1.278, 0.0, -0.903], [-3.832, 0.0, -0.903], [0.0, 0.0, 0.0], [-2.555, -5.11, 0.0], [-2.555, 0.0, 0.0], [-5.11, -5.11, 0.0], [-5.11, -2.555, 0.0], [-2.555, -2.555, 0.0], [-2.555, -6.387, 0.903], [-2.555, -3.832, 0.903], [-5.11, -6.387, 0.903], [-5.11, -3.832, 0.903], [-5.11, -1.278, 0.903], [-2.555, -1.278, 0.903], [-3.832, -1.278, 1.807], [-6.387, -6.387, 1.807], [-1.278, -1.278, 1.807], [-3.832, -6.387, 1.807], [-3.832, -3.832, 1.807], [-1.278, -3.832, 1.807], [-3.832, 0.0, 2.71], [-6.387, -5.11, 2.71], [-1.278, 0.0, 2.71], [-3.832, -5.11, 2.71], [-3.832, -2.555, 2.71], [-1.278, -2.555, 2.71], [-2.552, -2.555, 3.604], [-2.554, 0.002, 3.606], [-5.111, -2.563, 3.611], [0.0, -0.007, 3.604], [-2.556, -5.112, 3.604], [-5.108, -5.109, 3.613], [-2.555, -6.391, 4.497], [-2.549, -3.83, 4.506], [-5.113, -1.289, 4.506], [-2.548, -1.275, 4.504], [-5.112, -6.388, 4.519], [-5.116, -3.839, 4.523], [-3.832, -1.269, 5.392], [-3.822, -3.833, 5.389], [-3.816, -6.402, 5.398], [-1.271, -1.296, 5.41], [-6.406, -6.38, 5.407], [-1.286, -3.841, 5.437], [-3.807, -5.114, 6.265], [-3.827, -2.549, 6.272], [-1.251, -0.04, 6.296], [-6.406, -7.634, 6.298], [-6.415, -5.121, 6.358], [-1.28, -2.561, 6.363], [-5.108, -7.645, 7.177], [-5.076, -5.126, 7.179], [-5.065, -2.604, 7.2], [-5.104, 0.0, 7.229], [-2.592, -2.495, 7.225], [-2.597, -5.154, 7.245], [-4.916, -6.382, 7.987], [-4.965, -3.86, 7.985], [-2.718, -1.227, 8.0], [-3.042, -6.489, 8.995], [-4.513, -1.314, 9.055], [-3.214, -3.853, 9.058], [-5.93, -3.463, 9.673], [-1.992, -1.007, 9.821], [-5.489, -6.138, 9.842], [-2.167, -5.12, 11.342], [-2.976, -2.629, 11.454], [-3.854, -0.053, 11.484], [-5.533, -1.918, 11.693], [-3.871, -7.021, 11.703], [-4.734, -4.485, 11.697], [-2.338, -1.016, 13.447], [-5.736, -6.121, 13.452], [-1.488, -3.568, 13.434], [-4.925, -0.348, 13.836], [-3.214, -5.454, 13.799], [-4.069, -2.91, 13.818], [-0.83, -2.008, 15.534], [-4.238, -7.104, 15.52], [-5.088, -4.554, 15.536], [-3.418, -1.33, 15.855], [-6.823, -6.432, 15.861], [-2.568, -3.874, 15.851], [-4.44, -2.974, 17.592], [-0.173, -0.437, 17.557], [-3.583, -5.521, 17.579], [-1.906, -2.301, 17.954], [-5.32, -7.414, 17.909], [-6.165, -4.858, 17.94]]}, "structure_relaxed_in_r2scan": {"lattice_angstrom": [[-5.11, 0.0, 0.0], [-2.555, -7.665, 0.0], [-0.63, -1.38, 31.086]], "species": ["Ru", "Ru", "Ru", "Ru", "Ru", "Ru", "Ru", "Ru", "Ru", "Ru", "Ru", "N", "N", "N", "B", "B", "B", "B", "B", "B", "N", "N", "N", "N", "N", "N", "B", "B", "B", "B", "B", "B", "N", "N", "N", "N", "N", "N", "B", "B", "B", "B", "B", "B", "N", "N", "N", "N", "N", "N", "B", "B", "B", "B", "B", "B", "N", "N", "N", "N", "N", "N", "B", "B", "B", "B", "B", "B", "N", "N", "N", "N", "N", "N", "B", "B", "B", "B", "B", "B", "N", "N", "N", "N", "N", "N", "B", "B", "B", "B", "B", "B", "N", "N", "N", "N", "N", "N", "B", "B", "B", "B", "B", "B", "N", "N", "N", "N", "N", "N", "B", "B", "B", "B", "B", "B", "N", "N", "N", "Ru", "Ru", "Ru", "Ru", "Ru", "Ru", "Ru", "Ru", "Ru", "Ru", "Ru", "Ru", "Ru", "Ru", "Ru", "Ru", "Ru", "Ru", "Ru", "Ru", "Ru", "Ru", "Ru", "Ru", "Ru", "Ru", "Ru", "Ru", "Ru", "Ru"], "cartesian_positions_angstrom": [[-6.576, -5.14, -11.466], [-5.637, -7.656, -11.461], [-2.33, -2.537, -11.414], [-4.067, -4.408, -11.175], [-4.857, -1.844, -11.054], [-3.144, -7.011, -11.092], [-6.066, -3.618, -9.513], [-5.018, -6.04, -9.477], [-1.645, -0.868, -9.246], [-4.159, -0.251, -9.021], [-3.621, -2.906, -8.991], [-6.319, -5.085, -8.113], [-3.842, -4.916, -8.132], [-1.313, -2.408, -7.97], [-2.55, -5.112, -7.342], [-2.677, -0.047, -7.269], [-5.076, -5.043, -7.224], [-5.097, -2.524, -7.194], [-4.968, -0.029, -7.152], [-2.518, -2.55, -7.103], [-5.104, -6.403, -6.368], [-2.561, -6.401, -6.37], [-2.58, -1.264, -6.284], [-5.096, -1.264, -6.286], [-2.543, -3.836, -6.298], [-5.104, -3.798, -6.285], [-6.376, -6.389, -5.44], [-3.842, -6.402, -5.454], [-3.824, -3.837, -5.409], [-6.38, -3.818, -5.402], [-1.276, -1.259, -5.392], [-3.829, -1.276, -5.371], [-3.83, -5.127, -4.525], [-6.379, -5.113, -4.522], [-3.829, -7.653, -4.509], [-6.386, -7.654, -4.507], [-3.828, -2.562, -4.496], [-1.28, -2.539, -4.495], [-5.103, -5.118, -3.614], [-5.106, -2.551, -3.605], [-2.553, -5.113, -3.619], [-2.556, -2.555, -3.605], [-2.555, 0.008, -3.607], [0.004, 0.002, -3.608], [-5.11, -3.832, -2.71], [-5.11, -1.278, -2.71], [-2.555, -3.832, -2.71], [-2.555, -1.278, -2.71], [-5.11, -6.387, -2.71], [-2.555, -6.387, -2.71], [-3.832, -6.387, -1.807], [-3.832, -3.832, -1.807], [-6.387, -6.387, -1.807], [-1.278, -3.832, -1.807], [-1.278, -1.278, -1.807], [-3.832, -1.278, -1.807], [-3.832, -5.11, -0.903], [-3.832, -2.555, -0.903], [-6.387, -5.11, -0.903], [-1.278, -2.555, -0.903], [-1.278, 0.0, -0.903], [-3.832, 0.0, -0.903], [0.0, 0.0, 0.0], [-2.555, -5.11, 0.0], [-2.555, 0.0, 0.0], [-5.11, -5.11, 0.0], [-5.11, -2.555, 0.0], [-2.555, -2.555, 0.0], [-2.555, -6.387, 0.903], [-2.555, -3.832, 0.903], [-5.11, -6.387, 0.903], [-5.11, -3.832, 0.903], [-5.11, -1.278, 0.903], [-2.555, -1.278, 0.903], [-3.832, -1.278, 1.807], [-6.387, -6.387, 1.807], [-1.278, -1.278, 1.807], [-3.832, -6.387, 1.807], [-3.832, -3.832, 1.807], [-1.278, -3.832, 1.807], [-3.832, 0.0, 2.71], [-6.387, -5.11, 2.71], [-1.278, 0.0, 2.71], [-3.832, -5.11, 2.71], [-3.832, -2.555, 2.71], [-1.278, -2.555, 2.71], [-2.551, -2.555, 3.609], [-2.555, 0.004, 3.612], [-5.113, -2.562, 3.615], [0.001, -0.005, 3.609], [-2.552, -5.11, 3.606], [-5.112, -5.112, 3.615], [-2.555, -6.389, 4.499], [-2.545, -3.832, 4.509], [-5.107, -1.289, 4.51], [-2.552, -1.277, 4.506], [-5.111, -6.386, 4.514], [-5.114, -3.841, 4.524], [-3.828, -1.27, 5.402], [-3.818, -3.84, 5.401], [-3.821, -6.399, 5.397], [-1.273, -1.286, 5.415], [-6.401, -6.39, 5.414], [-1.287, -3.841, 5.446], [-3.807, -5.119, 6.276], [-3.821, -2.554, 6.284], [-1.252, -0.031, 6.302], [-6.407, -7.646, 6.308], [-6.415, -5.124, 6.361], [-1.276, -2.559, 6.362], [-5.108, -7.648, 7.191], [-5.075, -5.132, 7.197], [-5.063, -2.602, 7.212], [-5.1, -0.028, 7.235], [-2.584, -2.476, 7.206], [-2.599, -5.195, 7.248], [-4.893, -6.391, 8.01], [-5.008, -3.854, 8.001], [-2.722, -1.245, 8.013], [-2.997, -6.513, 9.017], [-4.522, -1.312, 9.087], [-3.36, -3.943, 9.187], [-6.04, -3.426, 9.653], [-1.996, -0.947, 9.817], [-5.452, -6.068, 9.843], [-2.212, -5.083, 11.33], [-3.015, -2.575, 11.434], [-3.896, 0.012, 11.435], [-5.572, -1.86, 11.705], [-3.919, -6.98, 11.739], [-4.783, -4.408, 11.715], [-2.364, -0.977, 13.453], [-5.765, -6.079, 13.451], [-1.514, -3.532, 13.445], [-4.935, -0.309, 13.809], [-3.238, -5.411, 13.799], [-4.084, -2.865, 13.808], [-0.843, -1.965, 15.521], [-4.248, -7.07, 15.514], [-5.095, -4.513, 15.53], [-3.436, -1.296, 15.855], [-6.842, -6.387, 15.851], [-2.581, -3.842, 15.854], [-4.462, -2.94, 17.585], [-0.179, -0.394, 17.546], [-3.605, -5.49, 17.569], [-1.913, -2.267, 17.929], [-5.31, -7.392, 17.904], [-6.178, -4.837, 17.933]]}}, {"contact_face": "(10-11)", "contact_strains_percent": [2.1, -2.7], "area_angstrom2": 52.2, "formula": "B76N76Ru56", "electron_barrier_eV": 3.58, "hole_barrier_eV": 2.2, "interface_energy_J_per_m2": 4.97, "rough_electron_barriers_at_the_semiconductors_upper_and_lower_faces_from_the_field_in_its_middle_eV": [3.38, 3.78], "k_mesh": [6, 4, 1], "largest_force_eV_per_angstrom": 0.26, "relaxation_settled": true, "thickest_mixed_layer_angstrom": 0.0, "contact_atoms": 56, "contact_atoms_over_3.6_angstrom_from_the_semiconductors": 36, "structure_from_the_learned_potential": {"lattice_angstrom": [[-5.11, 0.0, 0.0], [-2.555, -10.22, 0.0], [3.266, 3.846, 32.197]], "species": ["Ru", "Ru", "Ru", "Ru", "Ru", "Ru", "Ru", "Ru", "Ru", "Ru", "Ru", "Ru", "Ru", "Ru", "Ru", "Ru", "B", "B", "B", "B", "N", "N", "N", "N", "N", "N", "N", "N", "B", "B", "B", "B", "B", "B", "B", "B", "N", "N", "N", "N", "N", "N", "N", "N", "B", "B", "B", "B", "B", "B", "B", "B", "N", "N", "N", "N", "N", "N", "N", "N", "B", "B", "B", "B", "B", "B", "B", "B", "N", "N", "N", "N", "N", "N", "N", "N", "B", "B", "B", "B", "B", "B", "B", "B", "N", "N", "N", "N", "N", "N", "N", "N", "B", "B", "B", "B", "B", "B", "B", "B", "N", "N", "N", "N", "N", "N", "N", "N", "B", "B", "B", "B", "B", "B", "B", "B", "N", "N", "N", "N", "N", "N", "N", "N", "B", "B", "B", "B", "B", "B", "B", "B", "N", "N", "N", "N", "N", "N", "N", "N", "B", "B", "B", "B", "B", "B", "B", "B", "N", "N", "N", "N", "N", "N", "N", "N", "B", "B", "B", "B", "B", "B", "B", "B", "N", "N", "N", "N", "Ru", "Ru", "Ru", "Ru", "Ru", "Ru", "Ru", "Ru", "Ru", "Ru", "Ru", "Ru", "Ru", "Ru", "Ru", "Ru", "Ru", "Ru", "Ru", "Ru", "Ru", "Ru", "Ru", "Ru", "Ru", "Ru", "Ru", "Ru", "Ru", "Ru", "Ru", "Ru", "Ru", "Ru", "Ru", "Ru", "Ru", "Ru", "Ru", "Ru"], "cartesian_positions_angstrom": [[-4.155, -7.747, -12.679], [-0.929, -0.073, -12.65], [-5.373, -2.687, -12.571], [-4.788, -5.206, -12.539], [-5.997, -9.62, -12.314], [-6.715, -7.009, -12.277], [-2.256, -4.467, -12.156], [-2.752, -1.973, -12.247], [-4.585, -1.118, -10.743], [-2.697, -8.763, -10.656], [-5.254, -7.995, -10.387], [-6.002, -5.312, -10.256], [-2.019, -0.401, -10.258], [-1.308, -2.837, -10.004], [-3.939, -3.735, -9.829], [-3.478, -6.313, -9.769], [-6.508, -8.971, -8.93], [-3.793, -1.216, -8.893], [-3.782, -8.904, -8.87], [-6.618, -6.516, -8.796], [-3.77, -5.048, -8.198], [-3.819, -2.469, -8.138], [-6.337, -5.251, -8.109], [-1.267, -2.61, -8.119], [-3.898, -10.154, -8.103], [-3.832, -7.655, -8.082], [-6.427, -10.198, -8.07], [-6.411, -7.75, -8.035], [-5.06, -5.118, -7.297], [-2.527, -5.058, -7.296], [-5.111, -2.562, -7.272], [-2.538, -2.554, -7.267], [-0.066, -0.023, -7.197], [-5.098, -7.651, -7.174], [-5.111, -10.205, -7.175], [-2.6, -7.674, -7.139], [-5.094, -3.842, -6.359], [-2.537, -3.829, -6.347], [-5.088, -6.377, -6.313], [-5.135, -1.289, -6.318], [-2.563, -6.368, -6.316], [-2.565, -1.276, -6.314], [-5.128, -8.933, -6.274], [-2.59, -8.956, -6.274], [-3.824, -3.832, -5.442], [-1.264, -3.836, -5.445], [-6.384, -6.374, -5.424], [-3.845, -1.279, -5.418], [-1.29, -1.29, -5.41], [-3.828, -6.375, -5.408], [-6.408, -8.945, -5.386], [-3.851, -8.948, -5.374], [-3.838, -2.556, -4.528], [-6.384, -5.105, -4.526], [-1.279, -2.568, -4.52], [-6.396, -7.656, -4.514], [-3.828, -5.104, -4.516], [-3.841, -0.005, -4.501], [-3.839, -7.656, -4.501], [-1.288, -0.011, -4.501], [-5.113, -10.226, -3.602], [-5.118, -7.66, -3.606], [-5.11, -5.106, -3.612], [-2.565, -10.221, -3.605], [-2.559, -7.664, -3.607], [-2.55, -5.106, -3.612], [-2.56, -2.557, -3.615], [-5.111, -2.558, -3.613], [-5.11, -8.942, -2.71], [-5.11, -6.387, -2.71], [-5.11, -3.832, -2.71], [-2.555, -8.942, -2.71], [-2.555, -6.387, -2.71], [-2.555, -3.832, -2.71], [-2.555, -1.278, -2.71], [-5.11, -1.278, -2.71], [-1.278, -1.278, -1.807], [-3.832, -8.942, -1.807], [-3.832, -6.387, -1.807], [-3.832, -1.278, -1.807], [-6.387, -8.942, -1.807], [-6.387, -6.387, -1.807], [-1.278, -3.832, -1.807], [-3.832, -3.832, -1.807], [-1.278, 0.0, -0.903], [-3.832, -7.665, -0.903], [-3.832, -5.11, -0.903], [-3.832, 0.0, -0.903], [-6.387, -7.665, -0.903], [-6.387, -5.11, -0.903], [-1.278, -2.555, -0.903], [-3.832, -2.555, -0.903], [-5.11, -2.555, 0.0], [0.0, 0.0, 0.0], [-2.555, -7.665, 0.0], [-2.555, -2.555, 0.0], [-2.555, 0.0, 0.0], [-5.11, -7.665, 0.0], [-5.11, -5.11, 0.0], [-2.555, -5.11, 0.0], [-5.11, -1.278, 0.903], [-2.555, -8.942, 0.903], [-2.555, -6.387, 0.903], [-2.555, -1.278, 0.903], [-5.11, -8.942, 0.903], [-5.11, -6.387, 0.903], [-5.11, -3.832, 0.903], [-2.555, -3.832, 0.903], [-3.832, -3.832, 1.807], [-3.832, -1.278, 1.807], [-6.387, -8.942, 1.807], [-1.278, -3.832, 1.807], [-1.278, -1.278, 1.807], [-3.832, -8.942, 1.807], [-3.832, -6.387, 1.807], [-6.387, -6.387, 1.807], [-3.832, -2.555, 2.71], [-3.832, 0.0, 2.71], [-6.387, -7.665, 2.71], [-1.278, -2.555, 2.71], [-1.278, 0.0, 2.71], [-3.832, -7.665, 2.71], [-3.832, -5.11, 2.71], [-6.387, -5.11, 2.71], [-2.562, -5.111, 3.612], [-2.559, -2.56, 3.608], [-2.554, -0.006, 3.599], [-5.098, -5.108, 3.603], [-5.103, -2.553, 3.609], [-0.003, -0.002, 3.619], [-2.557, -7.664, 3.616], [-5.108, -7.666, 3.599], [-5.117, -8.945, 4.492], [-2.558, -1.28, 4.499], [-5.099, -6.382, 4.505], [-2.557, -3.84, 4.515], [-2.566, -8.941, 4.518], [-5.094, -3.831, 4.51], [-5.109, -1.284, 4.518], [-2.557, -6.389, 4.524], [-1.269, -3.831, 5.385], [-1.292, -1.268, 5.39], [-6.385, -8.956, 5.392], [-3.819, -1.292, 5.407], [-6.37, -6.392, 5.393], [-3.86, -8.934, 5.404], [-3.82, -3.833, 5.436], [-3.836, -6.388, 5.438], [-6.373, -7.676, 6.264], [-1.284, -2.555, 6.268], [-3.87, -10.189, 6.29], [-3.833, -0.035, 6.298], [-6.354, -5.104, 6.278], [-3.865, -7.672, 6.355], [-3.8, -2.555, 6.365], [-3.816, -5.108, 6.371], [-2.529, -7.69, 7.172], [-2.591, -10.208, 7.179], [-2.481, -5.173, 7.192], [-5.135, -2.518, 7.198], [-2.496, -2.521, 7.228], [-2.575, -0.021, 7.224], [-5.164, -7.699, 7.24], [-5.116, -5.044, 7.236], [-2.405, -6.424, 7.975], [-2.388, -8.943, 7.986], [-5.332, -1.242, 7.992], [-5.2, -3.775, 8.017], [-2.099, -1.34, 9.0], [-5.649, -9.073, 9.012], [-5.763, -6.444, 9.046], [-1.779, -3.981, 9.123], [-3.342, -5.986, 9.685], [-4.246, -3.457, 9.762], [-4.785, -0.907, 9.833], [-3.008, -8.62, 9.819], [-5.346, -5.1, 11.344], [-4.742, -7.612, 11.347], [-4.095, -10.201, 11.415], [-0.89, -2.524, 11.427], [-3.374, -1.858, 11.675], [-2.747, -4.394, 11.652], [-2.147, -6.977, 11.678], [-6.598, -9.503, 11.699], [-5.185, -0.965, 13.423], [-3.263, -8.622, 13.441], [-4.532, -3.513, 13.426], [-3.913, -6.072, 13.403], [-2.604, -0.274, 13.791], [-5.79, -7.937, 13.775], [-1.953, -2.83, 13.794], [-6.43, -5.384, 13.755], [-3.746, -1.946, 15.492], [-6.936, -9.609, 15.498], [-3.101, -4.504, 15.478], [-2.462, -7.062, 15.482], [-1.172, -1.252, 15.822], [-4.362, -8.934, 15.832], [-5.631, -3.806, 15.808], [-4.992, -6.373, 15.804], [-2.313, -2.913, 17.552], [-2.946, -0.386, 17.606], [-1.65, -5.476, 17.526], [-6.12, -8.057, 17.565], [-4.84, -2.223, 17.878], [-2.928, -9.913, 17.876], [-4.189, -4.786, 17.845], [-3.543, -7.36, 17.87]]}, "structure_relaxed_in_r2scan": {"lattice_angstrom": [[-5.11, 0.0, 0.0], [-2.555, -10.22, 0.0], [3.258, 3.747, 32.19]], "species": ["Ru", "Ru", "Ru", "Ru", "Ru", "Ru", "Ru", "Ru", "Ru", "Ru", "Ru", "Ru", "Ru", "Ru", "Ru", "Ru", "B", "B", "B", "B", "N", "N", "N", "N", "N", "N", "N", "N", "B", "B", "B", "B", "B", "B", "B", "B", "N", "N", "N", "N", "N", "N", "N", "N", "B", "B", "B", "B", "B", "B", "B", "B", "N", "N", "N", "N", "N", "N", "N", "N", "B", "B", "B", "B", "B", "B", "B", "B", "N", "N", "N", "N", "N", "N", "N", "N", "B", "B", "B", "B", "B", "B", "B", "B", "N", "N", "N", "N", "N", "N", "N", "N", "B", "B", "B", "B", "B", "B", "B", "B", "N", "N", "N", "N", "N", "N", "N", "N", "B", "B", "B", "B", "B", "B", "B", "B", "N", "N", "N", "N", "N", "N", "N", "N", "B", "B", "B", "B", "B", "B", "B", "B", "N", "N", "N", "N", "N", "N", "N", "N", "B", "B", "B", "B", "B", "B", "B", "B", "N", "N", "N", "N", "N", "N", "N", "N", "B", "B", "B", "B", "B", "B", "B", "B", "N", "N", "N", "N", "Ru", "Ru", "Ru", "Ru", "Ru", "Ru", "Ru", "Ru", "Ru", "Ru", "Ru", "Ru", "Ru", "Ru", "Ru", "Ru", "Ru", "Ru", "Ru", "Ru", "Ru", "Ru", "Ru", "Ru", "Ru", "Ru", "Ru", "Ru", "Ru", "Ru", "Ru", "Ru", "Ru", "Ru", "Ru", "Ru", "Ru", "Ru", "Ru", "Ru"], "cartesian_positions_angstrom": [[-4.138, -7.679, -12.638], [-0.892, 0.004, -12.619], [-5.373, -2.625, -12.55], [-4.706, -5.115, -12.493], [-5.963, -9.548, -12.28], [-6.655, -6.948, -12.268], [-2.175, -4.412, -12.165], [-2.74, -1.918, -12.237], [-4.545, -1.065, -10.737], [-2.695, -8.693, -10.657], [-5.271, -7.942, -10.339], [-5.971, -5.298, -10.25], [-1.977, -0.341, -10.254], [-1.308, -2.781, -10.011], [-3.904, -3.692, -9.875], [-3.478, -6.27, -9.826], [-6.542, -8.987, -8.927], [-3.824, -1.216, -8.882], [-3.721, -8.928, -8.844], [-6.647, -6.503, -8.805], [-3.78, -5.044, -8.225], [-3.819, -2.463, -8.144], [-6.345, -5.253, -8.12], [-1.271, -2.588, -8.134], [-3.892, -10.164, -8.088], [-3.836, -7.671, -8.09], [-6.418, -10.198, -8.051], [-6.398, -7.742, -8.053], [-5.068, -5.12, -7.309], [-2.535, -5.06, -7.307], [-5.117, -2.566, -7.284], [-2.536, -2.551, -7.282], [-0.058, -0.031, -7.194], [-5.096, -7.655, -7.18], [-5.113, -10.204, -7.175], [-2.596, -7.667, -7.15], [-5.097, -3.843, -6.362], [-2.55, -3.822, -6.355], [-5.096, -6.379, -6.319], [-5.127, -1.289, -6.314], [-2.562, -6.373, -6.318], [-2.555, -1.276, -6.321], [-5.109, -8.932, -6.282], [-2.576, -8.952, -6.283], [-3.83, -3.828, -5.444], [-1.274, -3.837, -5.451], [-6.387, -6.376, -5.419], [-3.833, -1.279, -5.424], [-1.287, -1.284, -5.416], [-3.834, -6.379, -5.414], [-6.39, -8.939, -5.398], [-3.841, -8.949, -5.381], [-3.828, -2.552, -4.523], [-6.382, -5.105, -4.526], [-1.272, -2.562, -4.528], [-6.385, -7.662, -4.507], [-3.83, -5.104, -4.523], [-3.835, 0.002, -4.508], [-3.832, -7.662, -4.501], [-1.282, -0.008, -4.497], [-5.112, -10.225, -3.607], [-5.108, -7.66, -3.607], [-5.109, -5.106, -3.62], [-2.556, -10.223, -3.609], [-2.553, -7.66, -3.609], [-2.554, -5.106, -3.622], [-2.549, -2.56, -3.621], [-5.108, -2.56, -3.62], [-5.11, -8.942, -2.71], [-5.11, -6.387, -2.71], [-5.11, -3.832, -2.71], [-2.555, -8.942, -2.71], [-2.555, -6.387, -2.71], [-2.555, -3.832, -2.71], [-2.555, -1.278, -2.71], [-5.11, -1.278, -2.71], [-1.278, -1.278, -1.807], [-3.832, -8.942, -1.807], [-3.832, -6.387, -1.807], [-3.832, -1.278, -1.807], [-6.387, -8.942, -1.807], [-6.387, -6.387, -1.807], [-1.278, -3.832, -1.807], [-3.832, -3.832, -1.807], [-1.278, 0.0, -0.903], [-3.832, -7.665, -0.903], [-3.832, -5.11, -0.903], [-3.832, 0.0, -0.903], [-6.387, -7.665, -0.903], [-6.387, -5.11, -0.903], [-1.278, -2.555, -0.903], [-3.832, -2.555, -0.903], [-5.11, -2.555, 0.0], [0.0, 0.0, 0.0], [-2.555, -7.665, 0.0], [-2.555, -2.555, 0.0], [-2.555, 0.0, 0.0], [-5.11, -7.665, 0.0], [-5.11, -5.11, 0.0], [-2.555, -5.11, 0.0], [-5.11, -1.278, 0.903], [-2.555, -8.942, 0.903], [-2.555, -6.387, 0.903], [-2.555, -1.278, 0.903], [-5.11, -8.942, 0.903], [-5.11, -6.387, 0.903], [-5.11, -3.832, 0.903], [-2.555, -3.832, 0.903], [-3.832, -3.832, 1.807], [-3.832, -1.278, 1.807], [-6.387, -8.942, 1.807], [-1.278, -3.832, 1.807], [-1.278, -1.278, 1.807], [-3.832, -8.942, 1.807], [-3.832, -6.387, 1.807], [-6.387, -6.387, 1.807], [-3.832, -2.555, 2.71], [-3.832, 0.0, 2.71], [-6.387, -7.665, 2.71], [-1.278, -2.555, 2.71], [-1.278, 0.0, 2.71], [-3.832, -7.665, 2.71], [-3.832, -5.11, 2.71], [-6.387, -5.11, 2.71], [-2.558, -5.112, 3.616], [-2.557, -2.559, 3.609], [-2.555, 0.002, 3.606], [-5.103, -5.104, 3.615], [-5.108, -2.551, 3.614], [-0.004, 0.004, 3.614], [-2.556, -7.664, 3.617], [-5.108, -7.663, 3.607], [-5.11, -8.938, 4.5], [-2.564, -1.279, 4.499], [-5.095, -6.381, 4.514], [-2.557, -3.839, 4.519], [-2.564, -8.939, 4.52], [-5.098, -3.825, 4.524], [-5.113, -1.275, 4.516], [-2.559, -6.39, 4.531], [-1.276, -3.828, 5.402], [-1.297, -1.264, 5.395], [-6.38, -8.948, 5.4], [-3.83, -1.272, 5.411], [-6.364, -6.394, 5.402], [-3.855, -8.935, 5.421], [-3.82, -3.823, 5.445], [-3.838, -6.395, 5.449], [-6.36, -7.671, 6.283], [-1.304, -2.552, 6.283], [-3.87, -10.192, 6.306], [-3.834, -0.023, 6.306], [-6.358, -5.099, 6.306], [-3.855, -7.672, 6.373], [-3.816, -2.538, 6.355], [-3.812, -5.107, 6.378], [-2.514, -7.695, 7.198], [-2.59, -10.216, 7.2], [-2.491, -5.221, 7.171], [-5.153, -2.522, 7.216], [-2.528, -2.445, 7.209], [-2.578, -0.017, 7.229], [-5.15, -7.708, 7.265], [-5.109, -5.047, 7.27], [-2.416, -6.413, 8.012], [-2.364, -8.954, 8.014], [-5.34, -1.256, 8.018], [-5.159, -3.782, 8.044], [-2.125, -1.429, 9.034], [-5.602, -9.121, 9.04], [-5.786, -6.516, 9.117], [-1.644, -4.031, 9.289], [-3.362, -5.998, 9.718], [-4.084, -3.434, 9.713], [-4.748, -0.924, 9.839], [-2.952, -8.629, 9.846], [-5.319, -5.112, 11.327], [-4.721, -7.639, 11.347], [-4.065, -10.204, 11.399], [-0.844, -2.557, 11.39], [-3.341, -1.869, 11.705], [-2.754, -4.415, 11.733], [-2.118, -6.98, 11.703], [-6.588, -9.535, 11.735], [-5.164, -0.988, 13.447], [-3.245, -8.654, 13.453], [-4.504, -3.534, 13.445], [-3.871, -6.099, 13.435], [-2.573, -0.3, 13.791], [-5.757, -7.958, 13.783], [-1.927, -2.849, 13.799], [-6.378, -5.401, 13.759], [-3.719, -1.967, 15.498], [-6.893, -9.627, 15.511], [-3.065, -4.522, 15.493], [-2.428, -7.075, 15.485], [-1.155, -1.277, 15.839], [-4.33, -8.958, 15.841], [-5.608, -3.838, 15.828], [-4.968, -6.401, 15.818], [-2.293, -2.944, 17.552], [-2.911, -0.408, 17.596], [-1.635, -5.507, 17.545], [-6.098, -8.081, 17.568], [-4.831, -2.26, 17.894], [-2.902, -9.934, 17.883], [-4.181, -4.814, 17.86], [-3.524, -7.384, 17.865]]}}], "run_times": ["structure search with the learned potential PET-MAD, 2 runs (149 to 208 atoms): 864 to 1,016 s each on 16 vCPUs (AMD EPYC).", "r²SCAN relaxation in our DFT code, 2 runs (149 to 208 atoms): 165 to 485 s each on 16 vCPUs (AMD EPYC).", "r²SCAN single point in our DFT code (149 atoms): 451 s on 16 vCPUs (AMD EPYC).", "r²SCAN single point in our DFT code (208 atoms): 237 s on 16 vCPUs (AMD EPYC)."]}